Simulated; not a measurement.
{"formula": "Sr2RuO4", "space_group": "I4/mmm", "property": "sound speeds, the Debye temperature, and rough estimates of the thermal conductivity", "method": {"name": "Christoffel's equation for sound, starting from the crystal as relaxed in rev-vdW-DF2", "program": "VASP 6.6.1", "run_in": "rev-vdW-DF2", "by_quantity": ["Debye temperature, longitudinal speed of sound, transverse speed of sound: rev-vdW-DF2, from the elastic constants"], "in_general": "The elastic constants, from strained cells in the ground state's own method, give the speeds and the Debye temperature. Cahill's model gives the conductivity of a glass, and Slack's formula a rough one for the crystal, with no scattering calculated and the anharmonicity guessed from Poisson's ratio. In our test on 51 measured crystals, with r²SCAN's elastic constants, Slack's was typically off by a factor of 2.6, either way. The ground state's own program gives the stresses. Our own scripts fit the elastic constants to them, and apply the published formulas."}, "values": {"longitudinal_sound_speed_of_a_polycrystal_in_km/s": 6.29, "shear_sound_speed_of_a_polycrystal_in_km/s": 3.34, "Debye_mean_of_the_sound_speeds_in_km/s": 3.72, "highest_sound_speed_in_any_direction_in_km/s": 6.56, "lowest_sound_speed_in_any_direction_in_km/s": 2.97, "acoustic_impedance_of_a_polycrystal_in_MRayl": 37.4, "Debye_temperature_from_the_elastic_constants_in_K": 464, "least_lattice_thermal_conductivity_at_300_K_by_Cahill's_model_in_W/(m_K)": 1.08, "lattice_thermal_conductivity_at_300_K_by_Slack's_formula_in_W/(m_K)": null}, "structure": {"cell": {"a": 3.854, "c": 12.781}, "sites": [["Sr", "4e", 0, 0, 0.3527], ["Ru", "2a", 0, 0, 0], ["O", "4c", 0, 0.5, 0], ["O", "4e", 0, 0, 0.1628]], "relaxed_in": "rev-vdW-DF2", "starting_structure": "a measured one from the Crystallography Open Database"}, "notes_on_the_results": {"notes": ["Sound, from the elastic constants by VASP's rev-vdW-DF2: in a polycrystal 6.29 km/s lengthwise and 3.34 in shear, from a bulk modulus of 147 GPa, a shear modulus of 66.5 GPa and a density of 5.95 g/cm³. Its acoustic impedance is 37.4 MRayl.", "The three waves' speeds in km/s are 6.45, 3.28 and 3.19 along a; 6.49, 3.28 and 3.28 along c. Over all directions they range from 2.97 to 6.56.", "Debye temperature: 464 K, from a mean speed of 3.72 km/s, which is over the single crystal's directions and weights the slowest waves most.", "Cahill's model gives 1.08 W/(m K) at 300 K for the conductivity that its lattice would have as a glass, which is roughly the least that it could have.", "In rev-vdW-DF2 it is a metal, whose electrons carry and scatter heat, so Slack's estimate is left out."]}, "run_times": {"this_calculation": ["The learned potential PET-OMat, finite-difference Hessian to precondition DFT's relaxation, 4 runs (7 atoms): 8 to 9 s each on 4 vCPUs (AMD EPYC), summing to 35 s.", "VASP, rev-vdW-DF2 relaxation in a fixed cell for the elastic constants, 4 runs (7 atoms, 18×18×18 k-mesh): from 15 min (3 steps) to 47 min (2 steps) on 16 vCPUs, summing to 2.0 h.", "Together these used 33 vCPU-hours."]}}